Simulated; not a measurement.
{"formula": "Ti6Ni5Ir", "space_group": "C2/m", "property": "Bader charges", "method": {"name": "r²SCAN, with Bader's analysis of the density", "program": "our DFT code", "known_error": "In our tests on over 100 crystals, our DFT code's and VASP's mean charges of an element differed by 0.01 e in the median, and by about 0.3 e at most, in perchlorates, where our DFT code's match a calculation with all the electrons."}, "notes": ["Sites are numbered by element in the order of the structure's list, and are given only where an element's atoms differ by 0.05 e or more.", "A Bader charge is not an oxidation state: in a salt it's usually smaller, and in an alloy it also counts how the atoms share the space.", "Our own script averages the atoms' charges, and gives any maximum of the density on a bond between two like atoms of a non-metal or metalloid to those atoms.", "Electrons between the atoms, as in an electride, count as an atom's unless the density has a maximum there.", "The values leave out spin–orbit coupling.", "The remaining notes are on the crystal's structure and ground state.", "r²SCAN can give a metal moments that are too large, or that the real one lacks, and can choose the wrong order."], "caution": "The crystal's structure or ground state is in some doubt; see the notes after the results.", "values": {"mean_charges_e": {"Ti": 1.33, "Ni": -1.18, "Ir": -2.05}, "charges_of_unlike_sites_e": {"Ti1": 1.42, "Ti2": 1.28, "Ni1": -0.98, "Ni2": -1.34, "Ni3": -1.13}, "mean_basin_volumes_Å3": {"Ti": 10.0, "Ni": 16.2, "Ir": 22.8}}, "structure": {"cell": {"a": 13.639, "b": 5.972, "c": 4.33, "beta": 111.8}, "sites": [["Ti", "4g", 0, 0.2442, 0], ["Ti", "8j", 0.1746, 0.2486, 0.705], ["Ni", "2c", 0, 0, 0.5], ["Ni", "4i", 0.1574, 0, 0.224], ["Ni", "4i", 0.3429, 0, 0.79], ["Ir", "2d", 0, 0.5, 0.5]], "relaxed_in": "r²SCAN", "starting_structure": "a calculated one from the Alexandria database"}, "ground_state": {"method": "r²SCAN", "program": "our DFT code", "energy_above_hull_meV_per_atom": 34, "magnetic_order": "antiferromagnetic", "kind_of_order_is_decided_in_this_method": false}, "notes_on_the_results": {"notes": ["The remaining notes are on the crystal's structure and ground state.", "The magnetic order is undecided, since the lowest states are too close to rank with confidence.", "In its magnetic order, a distortion shifts atoms by up to 0.06 Å, which is averaged out in the structure that is given."]}, "run_times": {"this_property": ["Our DFT code, r²SCAN single point with Bader charges (24 atoms, 288 k-points, spin-polarised): 8.5 min on 16 vCPUs (AMD EPYC)."]}}